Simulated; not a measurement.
{"formula": "BaBiS2F", "space_group": "P4/nmm", "property": "band gap", "method": {"name": "HSE06, without phonons or spin–orbit coupling, but for the values that name the coupling", "program": "dft", "known_error": "In our tests on 56 compounds of Tl, Pb or Bi, HSE06 without spin–orbit coupling missed the measured gap by 0.5 eV on average, and was usually too wide."}, "notes": ["HSE06's band edges were sought on its k-mesh, at points where the ground state's bands lie at or near their edges, and where its own levels pointed to a narrower gap. So a place that symmetry doesn't fix is usually taken from those bands, and is only rough.", "The change that spin–orbit coupling makes to the gap is from HSE06 made self-consistent with it.", "In our tests on 16 gaps under 4 eV, HSE06 with the coupling was 0.2 eV narrower than measured on average, and it can be 1 eV narrower in an ionic crystal.", "Coordinates of k are in the reciprocal axes of the conventional cell.", "The remaining notes are on the crystal's structure and ground state.", "The ground state's two gaps alone don't show whether spin–orbit coupling has inverted the bands."], "values": {"band_gap_eV": 1.32, "gap_type": "direct", "valence_top_at": "near k = (0.48, 0, 0)", "conduction_bottom_at": "near k = (0.48, 0, 0)", "least_direct_gap_eV": 1.32, "band_gap_with_spin_orbit_eV": 0.82, "least_direct_gap_with_spin_orbit_eV": 0.82}, "structure": {"origin_choice": 2, "cell": {"a": 4.143, "c": 14.242}, "sites": [["Ba", "2c", 0.25, 0.25, 0.112], ["Bi", "2c", 0.25, 0.25, 0.6244], ["S", "2c", 0.25, 0.25, 0.3909], ["S", "2c", 0.25, 0.25, 0.7979], ["F", "2a", 0.75, 0.25, 0]], "relaxed_in": "r²SCAN+rVV10", "starting_structure": "a calculated one from the Alexandria database"}, "ground_state": {"method": "r²SCAN+rVV10", "program": "dft", "energy_above_hull_meV_per_atom": 26, "band_gap_eV": 1.07, "band_gap_with_spin_orbit_eV": 0.58, "magnetic_order": "none"}, "run_times": {"this_property": ["HSE06 single point with band energies, 2 runs (10 atoms): 25 s (50 k-points, bands at 5 k-points) and 31 s (98 k-points, bands at 4 k-points) on 16 vCPUs (AMD EPYC).", "HSE06+SOC single point with band energies (10 atoms, 50 k-points, bands at 2 k-points): 3.7 min on 16 vCPUs (AMD EPYC).", "Together these used 75 vCPU-minutes."]}}